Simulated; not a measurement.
{"formula": "Pb9O4Br10", "space_group": "P4/n", "property": "effective masses", "method": {"name": "r²SCAN+rVV10 without spin–orbit coupling or phonons, as the bare bands' conductivity masses, averaged over each edge's carriers at 300 K", "program": "The DFT code and BoltzTraP2 26.3.1"}, "notes": ["A carrier's mass is the harmonic mean over directions.", "The distance to the next band is the least at one k-point, among the states within 0.1 eV of the edge.", "Spin–orbit coupling on its heavy atoms can change the masses markedly.", "The remaining notes are on the crystal's structure and ground state.", "The gap in r²SCAN+rVV10 is typically 20 to 30% too narrow, by our tests.", "With spin–orbit coupling a gap in r²SCAN+rVV10 is usually too narrow, so it needn't be nearer the real one than the gap without."], "caution": "Some of these results are doubtful; see the notes after them.", "structure": {"origin_choice": 2, "cell": {"a": 12.263, "c": 8.308}, "sites": [["Pb", "2c", 0.25, 0.25, 0.2173], ["Pb", "8g", 0.0081, 0.6778, 0.1881], ["Pb", "8g", 0.1093, 0.6977, 0.6462], ["O", "8g", 0.1403, 0.7063, 0.3739], ["Br", "2a", 0.25, 0.75, 0], ["Br", "2c", 0.25, 0.25, 0.8821], ["Br", "8g", 0.0421, 0.1228, 0.1253], ["Br", "8g", 0.0657, 0.1283, 0.5806]], "relaxed_in": "r²SCAN+rVV10", "starting_structure": "a calculated one from the Materials Project"}, "values": {"electron_mass_mₑ": 1.1, "electron_masses_by_direction_mₑ": {"in the ab plane": 1.2, "along c": 0.89}, "electron_density_of_states_mass_mₑ": 1.7, "effective_density_of_conduction_states_at_300_K_per_cm3": 5.4e+19, "conduction_bottom_at": "M", "distance_to_the_next_conduction_band_eV": 0.0, "hole_mass_mₑ": 3.4, "hole_masses_by_direction_mₑ": {"in the ab plane": 3.9, "along c": 2.7}, "hole_density_of_states_mass_mₑ": 4.6, "effective_density_of_valence_states_at_300_K_per_cm3": 2.4e+20, "valence_top_at": "A", "distance_to_the_next_valence_band_eV": 0.0}, "ground_state": {"method": "r²SCAN+rVV10", "program": "dft", "energy_above_hull_meV_per_atom": 0, "magnetic_order": "none"}, "notes_on_the_results": {"notes": ["Two bands meet at the conduction bottom, to within 5 meV.", "Two bands meet at the valence top, to within 5 meV.", "With spin–orbit coupling the conduction bottom is at Γ, so the electrons' masses may differ from these.", "The remaining notes are on the crystal's structure and ground state.", "The ground state's band edges weren't searched for again with spin–orbit coupling, so its gap with that may be too wide."], "on_the_method": {"known_error": "We have no test on bands as narrow as its holes', whose masses depend strongly on the functional, and whose real carriers often hop as small polarons."}}, "run_times": {"this_property": ["r²SCAN+rVV10 single point with band energies, 7 runs (46 atoms, 8 k-points): from 14 s (bands at 1 k-point) to 3.5 min (bands at 320 k-points) on 16 vCPUs (AMD EPYC), summing to 11 min.", "BoltzTraP2, band interpolation and Boltzmann transport (46 atoms, 18 bands, 377 irreducible k-points): 7 s on 4 vCPUs (AMD EPYC).", "Together these used 3.0 vCPU-hours."]}}